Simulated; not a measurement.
{"material": "Pmn2₁ WTe₂(001) on Pa-3 PdAs₂(100)", "family": "joints between two conductors", "design": {"substrate": "PdAs2", "film": "WTe2", "fit": 1}, "method": "One abrupt interface between two stoichiometric slabs in vacuum, at 0 K, with the film strained to the substrate. Indices are on the axes of each space group's standard setting. Each crystal was relaxed beforehand in r²SCAN+rVV10 in VASP. The learned potential PET-MAD ranked its faces and endings, and with D3 chose the arrangement, and but for magnetic metals and some other magnets set the film's thinning and inner displacements and each slab's far face, which DFT holds as they are. r²SCAN+rVV10 in our DFT code (PAW, 480 eV, dipole correction) relaxed up to 6 Å on each side of the interface, and the same atoms of each slab alone, for up to three pairs of endings. The values are those of the pair with the highest work of separation less the cost of its two cuts, which is the potential's less what the bare slabs gain in DFT.", "check_against_measurements": {"summary": "The works were compared with published values for 30 pairs. The 6 pairs of solid elements, whose values rest on estimated surface energies, were 0.27 J/m² off (root mean square), but the 24 of a metal on a carbide, nitride or boride, mostly measured as liquid drops and then raised by 28% (the median by which the solid metals' calculated surface energies exceed their liquids' measured surface tensions), were 1.3 J/m² too high on average, and their differences hardly beat predicting none (1.15 against 1.26 J/m²). The work functions of 41 faces, nearly all of elements, were 0.31 eV off, and 0.11 eV too low on average. Works between other compounds, and the distance, are unchecked. About a fifth of the library was added after this comparison: most of its magnets, ordered alloys and semimetals, every crystal of over 24 atoms, and those with Pr, Nd or a noble gas.", "properties": {"work of separation": {"bar": "missed, with an error in a change of 1.18 J/m², against a bar of 0.45 and 1.44 for predicting no change", "least_change_taken_as_resolved": "1.45 J/m²"}, "contact potential": {"bar": "missed, with an error in a change of 0.41 eV, against a bar of 0.30 and 0.82 for predicting no change", "least_change_taken_as_resolved": "0.45 eV"}}}, "warnings": ["Nothing tests how far the two crystals would react in time, or whether this interface could be grown. Other faces, endings or oxygen contents can give very different values."], "caution": "Some of these results are doubtful; see the notes after them.", "substrate": {"formula": "PdAs2", "space_group": "Pa-3", "lattice_lengths_A": [6.01, 6.01, 6.01], "face": "(100)", "cells_in_the_ending": 1, "outer_planes_before_relaxing": "As₂, Pd₂ at 0.7 Å, As₂ at 1.4 Å", "on_the_relaxed_bare_face": "each element's outermost atom lies at a depth of 0.0 Å for As and 0.8 Å for Pd", "bare_work_function_eV": 5.14}, "film": {"formula": "WTe2", "space_group": "Pmn2_1", "lattice_lengths_A": [3.497, 6.279, 14.387], "face": "(001)", "cells_in_the_ending": 1, "outer_planes_before_relaxing": "Te, Te at 0.6 Å, W₂ at 2.1 Å", "on_the_relaxed_bare_face": "each element's outermost atom lies at a depth of 0.0 Å for Te and 2.0 Å for W", "note": "The lattice lengths are the unstrained crystal's, and the bare levels the strained film's.", "bare_work_function_eV": 4.69}, "fit": "5 cells of WTe₂(001) on 3 of PdAs₂(100), with [010] along [010], in 108.4 Å² and 132 atoms; the film is strained by +3.1% and −4.3% in the plane and +0.7% along its normal", "values": {"work_of_separation_J_per_m2": 0.47, "shortest_distance_across_A": 3.1, "contact_potential_eV": -0.44}, "standard_errors": {}, "definitions": {"work_of_separation_J_per_m2": "The energy to part the interface into two relaxed slabs, with the film still strained.", "shortest_distance_across_A": "The shortest distance between an atom of the substrate and one of the film.", "contact_potential_eV": "The film's work function less the substrate's, on the bare faces that join."}, "search": ["the learned potential PET-MAD, with D3's dispersion, relaxed 32 placings, and has a work of separation of 0.69 J/m² for this one", "PdAs₂ ends, before relaxing and in one cell of its face, in As₂, Pd₂ at 0.7 Å, As₂ at 1.4 Å", "WTe₂ ends, before relaxing and in one cell of its face, in Te, Te at 0.6 Å, W₂ at 2.1 Å"], "other_endings": [], "bonding": "shortest distance across 3.10 Å (Te–As, the film's atom first); contacts within 1.17 times their covalent radii and 0.7 Å of both atoms' shortest: Te–Pd 0.9 per nm² at 3.22 Å", "structure": {"cell_A": [[6.01, 0.0, 0.0], [0.0, 18.03, 0.0], [0.0, 0.0, 38.4]], "symbols": "As As Pd Pd As As As As Pd Pd As As As As Pd Pd As As As As Pd Pd As As As As Pd Pd As As As As Pd Pd As As As As Pd Pd As As As As Pd Pd As As As As Pd Pd As As As As Pd Pd As As As As Pd Pd As As As As Pd Pd As As Te Te W W Te Te Te Te W W Te Te Te Te W W Te Te Te Te W W Te Te Te Te W W Te Te Te Te W W Te Te Te Te W W Te Te Te Te W W Te Te Te Te W W Te Te Te Te W W Te Te", "substrate_atoms": 72, "positions_from_the_learned_potential_A": [[3.78, 3.87, 7.28], [5.23, 0.87, 7.28], [5.96, 3.07, 8.03], [3.05, 0.06, 8.03], [2.32, 2.39, 8.5], [0.68, 5.4, 8.5], [3.71, 5.3, 10.26], [5.3, 2.3, 10.26], [0.01, 18.02, 10.93], [3.0, 3.0, 10.93], [2.3, 0.7, 11.62], [0.71, 3.71, 11.61], [3.71, 3.7, 13.24], [5.32, 0.69, 13.24], [6.0, 2.99, 13.93], [3.02, 18.02, 13.92], [2.29, 2.28, 14.58], [0.72, 5.28, 14.58], [3.7, 5.37, 16.24], [5.3, 2.35, 16.32], [0.02, 0.05, 16.84], [2.98, 3.07, 16.82], [2.24, 0.85, 17.54], [0.78, 3.82, 17.56], [3.78, 9.88, 7.28], [5.23, 6.88, 7.28], [5.96, 9.08, 8.03], [3.05, 6.07, 8.03], [2.32, 8.4, 8.5], [0.68, 11.41, 8.5], [3.71, 11.31, 10.26], [5.3, 8.31, 10.26], [0.01, 6.0, 10.93], [3.0, 9.01, 10.93], [2.3, 6.71, 11.62], [0.71, 9.72, 11.61], [3.72, 9.72, 13.25], [5.31, 6.71, 13.24], [0.0, 9.01, 13.96], [3.02, 6.0, 13.91], [2.31, 8.3, 14.62], [0.71, 11.31, 14.6], [3.7, 11.38, 16.27], [5.32, 8.37, 16.34], [6.01, 6.06, 16.82], [3.0, 9.07, 16.88], [2.2, 6.83, 17.48], [0.8, 9.88, 17.6], [3.78, 15.89, 7.28], [5.23, 12.89, 7.28], [5.96, 15.09, 8.03], [3.05, 12.08, 8.03], [2.32, 14.41, 8.5], [0.68, 17.42, 8.5], [3.71, 17.32, 10.26], [5.3, 14.32, 10.26], [0.01, 12.01, 10.93], [3.0, 15.02, 10.93], [2.3, 12.72, 11.62], [0.71, 15.73, 11.61], [3.71, 15.71, 13.25], [5.31, 12.72, 13.24], [6.01, 15.02, 13.94], [3.01, 12.02, 13.93], [2.31, 14.33, 14.65], [0.72, 17.31, 14.6], [3.7, 17.39, 16.29], [5.32, 14.38, 16.31], [0.01, 12.08, 16.87], [2.98, 15.09, 16.92], [2.22, 12.84, 17.56], [0.71, 15.86, 17.64], [1.38, 15.58, 31.12], [4.36, 17.38, 30.52], [1.92, 17.38, 29.15], [5.83, 15.58, 28.91], [3.38, 15.58, 27.55], [0.35, 17.38, 26.94], [3.07, 17.35, 23.91], [0.1, 15.56, 23.4], [2.49, 15.48, 21.96], [4.64, 17.21, 21.72], [1.08, 17.33, 20.46], [4.05, 15.54, 19.69], [1.38, 11.97, 31.12], [4.36, 13.77, 30.52], [1.92, 13.77, 29.15], [5.83, 11.97, 28.91], [3.38, 11.97, 27.55], [0.35, 13.77, 26.94], [3.14, 13.78, 23.99], [0.08, 12.0, 23.31], [2.54, 12.1, 21.97], [4.67, 13.85, 21.73], [1.05, 13.78, 20.35], [4.14, 12.01, 19.78], [1.38, 8.36, 31.12], [4.36, 10.17, 30.52], [1.92, 10.17, 29.15], [5.83, 8.36, 28.91], [3.38, 8.36, 27.55], [0.35, 10.17, 26.94], [2.99, 10.15, 23.87], [0.03, 8.32, 23.3], [2.49, 8.21, 21.95], [4.61, 10.19, 21.75], [1.06, 10.16, 20.53], [4.09, 8.38, 19.8], [1.38, 4.76, 31.12], [4.36, 6.56, 30.52], [1.92, 6.56, 29.15], [5.83, 4.76, 28.91], [3.38, 4.76, 27.55], [0.35, 6.56, 26.94], [3.09, 6.54, 23.98], [0.06, 4.77, 23.4], [2.45, 4.86, 21.93], [4.63, 6.46, 21.73], [1.01, 6.56, 20.33], [4.01, 4.75, 19.69], [1.38, 1.15, 31.12], [4.36, 2.96, 30.52], [1.92, 2.95, 29.15], [5.83, 1.15, 28.91], [3.38, 1.15, 27.55], [0.35, 2.95, 26.94], [3.02, 2.98, 23.9], [0.04, 1.14, 23.2], [2.57, 1.13, 21.96], [4.62, 3.11, 21.73], [1.02, 2.98, 20.43], [4.18, 1.12, 19.83]], "relaxed_positions_A": [[3.78, 3.87, 7.28], [5.23, 0.87, 7.28], [5.96, 3.07, 8.03], [3.05, 0.06, 8.03], [2.32, 2.39, 8.5], [0.68, 5.4, 8.5], [3.71, 5.3, 10.26], [5.3, 2.3, 10.26], [0.01, 18.02, 10.93], [3.0, 3.0, 10.93], [2.3, 0.7, 11.62], [0.71, 3.71, 11.61], [3.7, 3.69, 13.24], [5.31, 0.68, 13.24], [5.99, 2.99, 13.92], [3.02, 18.02, 13.92], [2.28, 2.26, 14.59], [0.72, 5.27, 14.57], [3.7, 5.47, 16.24], [5.32, 2.47, 16.3], [-0.02, 0.16, 16.79], [3.0, 3.19, 16.77], [2.18, 1.0, 17.47], [0.79, 4.0, 17.51], [3.78, 9.88, 7.28], [5.23, 6.88, 7.28], [5.96, 9.08, 8.03], [3.05, 6.07, 8.03], [2.32, 8.4, 8.5], [0.68, 11.41, 8.5], [3.71, 11.31, 10.26], [5.3, 8.31, 10.26], [0.01, 6.0, 10.93], [3.0, 9.01, 10.93], [2.3, 6.71, 11.62], [0.71, 9.72, 11.61], [3.71, 9.72, 13.24], [5.32, 6.71, 13.24], [-0.0, 9.02, 13.93], [3.02, 6.0, 13.9], [2.31, 8.28, 14.59], [0.71, 11.31, 14.62], [3.71, 11.49, 16.27], [5.31, 8.48, 16.28], [6.01, 6.18, 16.75], [3.01, 9.19, 16.79], [2.22, 6.97, 17.46], [0.79, 9.99, 17.51], [3.78, 15.89, 7.28], [5.23, 12.89, 7.28], [5.96, 15.09, 8.03], [3.05, 12.08, 8.03], [2.32, 14.41, 8.5], [0.68, 17.42, 8.5], [3.71, 17.32, 10.26], [5.3, 14.32, 10.26], [0.01, 12.01, 10.93], [3.0, 15.02, 10.93], [2.3, 12.72, 11.62], [0.71, 15.73, 11.61], [3.7, 15.71, 13.25], [5.32, 12.72, 13.25], [6.0, 15.02, 13.94], [3.02, 12.03, 13.93], [2.3, 14.31, 14.64], [0.71, 17.3, 14.6], [3.67, 17.49, 16.3], [5.32, 14.48, 16.31], [0.01, 12.19, 16.84], [2.99, 15.2, 16.87], [2.26, 12.98, 17.54], [0.74, 15.99, 17.58], [1.11, 15.61, 31.27], [4.08, 17.41, 30.66], [1.65, 17.41, 29.29], [5.55, 15.61, 29.05], [3.11, 15.61, 27.69], [0.07, 17.41, 27.08], [3.15, 17.39, 24.07], [0.17, 15.59, 23.46], [2.58, 15.6, 22.08], [4.73, 17.33, 21.86], [1.15, 17.41, 20.55], [4.14, 15.61, 19.84], [1.11, 12.0, 31.27], [4.08, 13.81, 30.66], [1.65, 13.81, 29.29], [5.55, 12.0, 29.05], [3.11, 12.0, 27.69], [0.07, 13.81, 27.08], [3.15, 13.81, 24.06], [0.16, 12.02, 23.43], [2.59, 12.04, 22.08], [4.69, 13.83, 21.83], [1.1, 13.83, 20.52], [4.15, 12.02, 19.86], [1.11, 8.4, 31.27], [4.08, 10.2, 30.66], [1.65, 10.2, 29.29], [5.55, 8.4, 29.05], [3.11, 8.4, 27.69], [0.07, 10.2, 27.08], [3.11, 10.21, 24.06], [0.14, 8.39, 23.43], [2.59, 8.38, 22.1], [4.71, 10.22, 21.88], [1.11, 10.2, 20.59], [4.18, 8.41, 19.91], [1.11, 4.79, 31.27], [4.08, 6.6, 30.66], [1.65, 6.59, 29.29], [5.55, 4.79, 29.05], [3.11, 4.79, 27.69], [0.07, 6.59, 27.08], [3.13, 6.58, 24.06], [0.15, 4.79, 23.47], [2.56, 4.77, 22.08], [4.68, 6.54, 21.85], [1.1, 6.58, 20.55], [4.12, 4.77, 19.85], [1.11, 1.19, 31.27], [4.08, 2.99, 30.66], [1.65, 2.99, 29.29], [5.55, 1.18, 29.05], [3.11, 1.19, 27.69], [0.07, 2.99, 27.08], [3.14, 3.0, 24.07], [0.17, 1.18, 23.4], [2.64, 1.18, 22.11], [4.72, 3.04, 21.86], [1.11, 2.96, 20.53], [4.22, 1.16, 19.92]], "largest_force_eV_per_A": 0.078}, "notes_on_the_results": {"warnings": ["WTe₂ has few states at its Fermi level, which its faces, strain or doping can therefore move, and it's calculated without spin–orbit coupling."]}, "run_times": ["structure search with the learned potential PET-MAD and D3 (132 atoms): 154 s on 16 vCPUs (Intel Xeon).", "r²SCAN+rVV10 relaxation of a slab in our DFT code, 3 runs (60 to 132 atoms): 162 to 1,906 s each on 16 vCPUs (AMD EPYC, Intel Xeon).", "r²SCAN+rVV10 single point of a slab in our DFT code (132 atoms): 628 s on 60 vCPUs (Intel Xeon).", "r²SCAN+rVV10 single point of a slab in our DFT code, 2 runs (60 to 72 atoms): 143 to 249 s each on 16 vCPUs (AMD EPYC)."]}